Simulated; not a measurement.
{"fragment": "CH3Cl", "formula": "CH3Cl", "face": "Al₃Ti(110)", "about": "Part of a network of reactions for the thermal atomic layer deposition of Al3Ti on itself. The slab was cut from the crystal at rev-vdW-DF2's lattice (a = 3.833, c = 8.610 Å), and is 8.1 Å thick, with its lowest 57% of atoms held and Al outermost. In rev-vdW-DF2 it had the lowest surface energy of 23 endings of 9 low-index faces that aren't polar, each in its smallest cell, at chemical potentials midway between those of the film's equilibria with its two neighbouring solids. In rev-vdW-DF2's tests of this slab with Cl, CO and an adatom, a finer k-mesh than the energies' moved an energy of adsorption by up to 0.03 eV (1.9%), a wider cell (where the site was the same) by 0.007 eV (0.5%), and more held layers by 0.07 eV (4.5%), where the percentages are of those energies' mean size.", "method": "Plane-wave PAW DFT. rev-vdW-DF2 made the structures and vibrations, from starts that learned potentials proposed, and r²SCAN+rVV10, optB88-vdW and RPBE are single points on those structures. optB88-vdW is close kin to rev-vdW-DF2, so their agreement shows little, and RPBE has no dispersion, so it binds large fragments too weakly. A star marks what is adsorbed. Each fragment is alone in its cell on a clean face, where a film that grows is crowded and rough. Energies are electronic, with no zero-point energy unless they say so. The slab is Al66Ti18, with its lowest 48 atoms held, in a cell of 1.40 nm² by 25 Å, with a dipole correction. Its k-mesh is 2×2 shifted for structures and 3×3 shifted for energies, which are extrapolated from a Gaussian smearing of 0.2 eV. Each energy had a search for lower electronic states. rev-vdW-DF2's also tested for a magnet, and the other methods have spin only where it found one. Free molecules and solids were relaxed in rev-vdW-DF2 too, in cells and meshes of their own, and each method has one cutoff for them and the slab. Atoms count as bonded within 1.22 times the sum of their covalent radii plus 0.1 Å, and hollows of different stacking aren't told apart. Wavenumbers are with the slab held still, so by the reduced mass the stretch of a bond to one of its atoms is too low, by up to about half where that atom is much the lighter.", "search": "The learned potential PET-MAD relaxed 40 starts, which were made by docking it at random sites. It then tried 16 changes to the lowest. Another learned potential relaxed 96 more starts. DFT relaxed 5 of the proposed structures.", "known_errors": ["Against 9 binding energies of H, O and small molecules on Ru, Rh and Ir, derived from measurements, the mean absolute error was 0.33 eV (29% of the mean size) in rev-vdW-DF2, 0.49 (43%) in r²SCAN+rVV10, 0.33 (29%) in optB88-vdW and 0.29 (25%) in RPBE. In rev-vdW-DF2, all of them were too strong. RPBE's error is mostly that of NH₃ and two alkanes, which it binds too weakly or not at all. In rev-vdW-DF2, 7 differences between them of over 0.2 eV (0.61 on average) were 25% off, and 100% had the right sign. So rev-vdW-DF2 missed our pass mark (0.2 eV and 25%, with differences under 50% off and 85% right in sign). Trends between faces are barely tested. No measured case had a halogen, a precursor or a large ligand, or was on Mo or a compound.", "A random 75 early fragments were searched again, about three times as hard and from another seed. In rev-vdW-DF2 that found a state over 0.1 eV lower (3% of a mean formation energy) in 6 of them, by at most 0.8 eV. The larger ones among them had had about 50 to 65 starts on PET-MAD, where later ones have 112."], "adsorption_energy_eV": {"reaction": "CH3Cl(g) → CH3Cl*", "rev-vdW-DF2": -0.32, "r²SCAN+rVV10": -0.33, "optB88-vdW": -0.35, "RPBE": 0.04, "range": "0.39 eV, 150% of their mean size (0.03 eV without RPBE)", "signs": "differ, but only by RPBE's"}, "formation_energy_eV": {"reaction": "CH4(g) + HCl(g) → CH3Cl* + H2(g)", "rev-vdW-DF2": 0.53, "r²SCAN+rVV10": 0.62, "optB88-vdW": 0.47, "RPBE": 0.98, "range": "0.51 eV, 78% of their mean size (0.15 eV without RPBE)", "signs": "agree"}, "desorption": {"about": "Whole, by detailed balance with an ideal gas, assuming that every collision sticks with no barrier, on 15 sites a nm². It may react sooner. The adsorbate's atoms vibrate harmonically on a rigid slab, with imaginary modes and those under 50 cm⁻¹ raised to that, which understates the entropy of what is loosely bound.", "°C": [200, 300, 400], "rev-vdW-DF2_zero_point_change_on_adsorbing_eV": 0.02, "free_energy_of_adsorption_at_10_Pa_eV": {"rev-vdW-DF2": [0.71, 0.9, 1.1], "r²SCAN+rVV10": [0.7, 0.9, 1.09], "optB88-vdW": [0.67, 0.87, 1.07]}, "log10_rate_constant_per_s": {"rev-vdW-DF2": [11.6, 12.0, 12.2], "r²SCAN+rVV10": [11.5, 11.9, 12.2], "optB88-vdW": [11.2, 11.7, 12.0], "range": [0.4, 0.3, 0.2]}, "unbound_at_this_structure_or_too_weakly_bound_for_a_rate_in": ["RPBE"]}, "in_rev-vdW-DF2": {"bonded": "Cl to 1 Al", "bonds_to_the_slab_Å": {"Cl5–Al(s)": [2.81]}, "own_bonds_Å": {"C1–H2": 1.09, "C1–H3": 1.1, "C1–H4": 1.09, "C1–Cl5": 1.81}, "bader_charge_e": -0.06, "bader_charges_e": {"C1": 0.1, "H2": 0.06, "H3": 0.06, "H4": 0.06, "Cl5": -0.34}, "work_function_eV": {"clean": 4.3, "with_it": 3.91}, "largest_move_of_a_slab_atom_Å": 0.03, "wavenumbers_cm-1": "19 28 51 66 75 124 662 991 998 1319 1416 1418 2950 3057 3090", "structure_Å": "C1 0.00 0.00 3.26; H2 0.61 0.74 3.80; H3 -0.39 0.41 2.32; H4 -0.80 -0.39 3.89; Cl5 1.08 -1.38 2.83; Al(s) 0.98 -1.58 0.03"}, "run_times": ["a search for a fragment's poses with the learned potential PET-MAD (89 atoms): 193 s on 16 vCPUs (Intel Xeon).", "relaxations with a learned potential, and not DFT (89 atoms): 10 s on one shared H100.", "rev-vdW-DF2 relaxation of a slab, 6 runs (84 to 89 atoms): 22 to 668 s each on 16 vCPUs (AMD EPYC, Intel Xeon).", "rev-vdW-DF2 single point on a slab, with a search for lower electronic states, 3 runs (84 to 89 atoms): 16 to 228 s each on 16 vCPUs (AMD EPYC).", "r²SCAN+rVV10 single point on a slab, with a search for lower electronic states, 2 runs (84 to 89 atoms): 87 to 105 s each on 16 vCPUs (AMD EPYC).", "optB88-vdW single point on a slab, with a search for lower electronic states, 2 runs (84 to 89 atoms): 23 to 53 s each on 16 vCPUs (AMD EPYC, Intel Xeon).", "RPBE single point on a slab, with a search for lower electronic states, 2 runs (84 to 89 atoms): 21 to 107 s each on 16 vCPUs (AMD EPYC, Intel Xeon).", "rev-vdW-DF2 force constants of an adsorbate by finite differences in the DFT code (89 atoms): 411 s on 16 vCPUs (AMD EPYC)."]}